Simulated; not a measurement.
{"formula": "C6H8O4Zn", "space_group": "P2/c", "property": "Bader charges", "method": {"name": "r²SCAN+rVV10, with Bader's analysis of the density", "program": "our DFT code", "known_error": "In our tests on over 100 crystals, our DFT code's and VASP's mean charges of an element differed by 0.01 e in the median, and by about 0.3 e at most, in perchlorates, where our DFT code's match a calculation with all the electrons."}, "notes": ["Sites are numbered by element in the order of the structure's list, and are given only where an element's atoms differ by 0.05 e or more.", "A Bader charge is not an oxidation state: in a salt it's usually smaller, and in an alloy it also counts how the atoms share the space.", "Our own script averages the atoms' charges, and gives any maximum of the density on a bond between two like atoms of a non-metal or metalloid to those atoms.", "The remaining notes are on the crystal's structure and ground state.", "The gap in r²SCAN+rVV10 is typically 20 to 30% too narrow, by our tests."], "structure": {"cell": {"a": 15.873, "b": 4.741, "c": 9.132, "beta": 90.78}, "sites": [["Zn", "4g", 0.244, 0.0382, 0.2095], ["H", "4g", -0.0035, 0.2788, 0.8778], ["H", "4g", 0.0645, 0.2648, 0.0297], ["H", "4g", 0.0626, 0.248, 0.3083], ["H", "4g", 0.1321, 0.2802, 0.4546], ["H", "4g", 0.362, 0.4492, 0.0946], ["H", "4g", 0.4228, 0.1464, 0.1185], ["H", "4g", 0.4421, 0.4231, 0.3704], ["H", "4g", 0.5011, 0.2667, 0.8842], ["C", "4g", 0.0309, 0.4112, 0.9564], ["C", "4g", 0.0943, 0.4056, 0.3773], ["C", "4g", 0.1552, 0.4369, 0.7828], ["C", "4g", 0.3357, 0.1256, 0.9429], ["C", "4g", 0.3979, 0.2899, 0.0344], ["C", "4g", 0.4686, 0.426, 0.9493], ["O", "4g", 0.1443, 0.1751, 0.7639], ["O", "4g", 0.2167, 0.4371, 0.2245], ["O", "4g", 0.2722, 0.0116, 0.0019], ["O", "4g", 0.3468, 0.1037, 0.8066]], "relaxed_in": "r²SCAN+rVV10", "starting_structure": "a measured one from the Crystallography Open Database"}, "values": {"mean_charges_e": {"Zn": 1.39, "H": 0.03, "C": 0.56, "O": -1.26}, "charges_of_unlike_sites_e": {"H1": 0.02, "H2": 0.0, "H3": 0.05, "H4": 0.07, "H5": 0.07, "H6": 0.06, "H7": 0.01, "H8": 0.01, "C1": 0.03, "C2": -0.01, "C3": 1.67, "C4": 1.66, "C5": -0.02, "C6": 0.04}, "mean_basin_volumes_Å3": {"Zn": 10.6, "H": 6.6, "C": 7.3, "O": 16.1}}, "ground_state": {"method": "r²SCAN+rVV10", "program": "our DFT code", "energy_above_hull_meV_per_atom": 94, "magnetic_order": "none"}, "run_times": {"this_property": ["Our DFT code, r²SCAN+rVV10 single point with Bader charges (76 atoms, 60 k-points): 46 s on 16 vCPUs (AMD EPYC)."]}}